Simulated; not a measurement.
{"formula": "MgCrN2", "space_group": "P6_3/mmc", "property": "effective masses", "method": {"name": "r²SCAN without spin–orbit coupling or phonons, as the bare bands' conductivity masses, averaged over each edge's carriers at 300 K", "program": "The DFT code and BoltzTraP2 26.3.1", "known_error": "We have no test on magnets, whose masses depend strongly on the functional."}, "notes": ["A carrier's mass is the harmonic mean over directions.", "The distance to the next band is the least at one k-point, among the states within 0.1 eV of the edge.", "The masses are averaged over magnetic domains.", "The moments are held in their order, which a real crystal may have lost at 300 K. Another order, even of nearly the same energy, can halve or double a heavy mass.", "The magnetic cell is 4 times as large as the crystal's primitive cell. That folds the bands, so the next band can be the same one, brought from another wavevector.", "The remaining notes are on the crystal's structure and ground state.", "A non-collinear magnetic order, of which none was calculated, may be lower.", "r²SCAN can choose the wrong magnetic order, or give one to a crystal that really has none."], "caution": "Some of these results are doubtful; see the notes after them.", "structure": {"cell": {"a": 2.801, "c": 10.203}, "sites": [["Mg", "2a", 0, 0, 0], ["Cr", "2c", "1/3", "2/3", 0.25], ["N", "4f", "1/3", "2/3", 0.634]], "relaxed_in": "r²SCAN", "starting_structure": "a calculated one from the Open Quantum Materials Database"}, "values": {"electron_mass_mₑ": 2.0, "electron_masses_by_direction_mₑ": {"in the ab plane": 1.3, "along c": 34}, "electron_density_of_states_mass_mₑ": 2.9, "effective_density_of_conduction_states_at_300_K_per_cm3": 1.3e+20, "distance_to_the_next_conduction_band_of_its_spin_eV": 0.0, "hole_mass_mₑ": 1.3, "hole_masses_by_direction_mₑ": {"in the ab plane": 0.99, "along c": 3.3}, "hole_density_of_states_mass_mₑ": 1.5, "effective_density_of_valence_states_at_300_K_per_cm3": 4.6e+19, "distance_to_the_next_valence_band_of_its_spin_eV": 0.05}, "ground_state": {"method": "r²SCAN", "program": "dft", "energy_above_hull_meV_per_atom": 54, "magnetic_order": "antiferromagnetic"}, "notes_on_the_results": {"notes": ["The gap of these bands, 0.34 eV, is well under HSE06's, 1.40, but HSE06 can overstate the gaps of such compounds, so either may be the nearer.", "The real crystal may be a metal, without these band edges.", "The remaining notes are on the crystal's structure and ground state.", "Another structure of this formula, one built by analogy with a form of MgMnN₂, in space group C2/m, lies 19 meV per atom below the crystal.", "Without a U, the gap in r²SCAN of a compound with moments on an open d shell can be several times too narrow."]}, "run_times": {"this_property": ["r²SCAN single point with band energies, 6 runs (32 atoms, 192 k-points, spin-polarised): from 24 s (bands at 45 k-points) to 79 s (bands at 320 k-points) on 16 vCPUs (AMD EPYC), summing to 5.0 min.", "BoltzTraP2, band interpolation and Boltzmann transport (32 atoms, 8 bands, 466 irreducible k-points): 17 s on 4 vCPUs (AMD EPYC).", "Together these used 81 vCPU-minutes."]}}